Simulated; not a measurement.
{"formula": "ScZrPt4Ga2", "space_group": "P-6m2", "property": "plasma frequency and Fermi velocity", "method": {"name": "r²SCAN", "program": "The DFT code and BoltzTraP2 26.3.1", "known_error": "In our tests on 28 metals, its plasma frequencies missed the measured ones by 13% in the median and were mostly too high, most of all in the magnets Fe and FeSn, at 1.7 and 2.6 times the measured."}, "notes": ["BoltzTraP2 interpolated the bands from 135 irreducible k-points. The sums over the Fermi surface are at 300 K, without spin–orbit coupling. The plasma frequency is Drude's, unscreened. All electrons are taken to have one mean free path λ, which isn't calculated. Correlations that make electrons heavier are left out."], "structure": {"cell": {"a": 4.274, "c": 8.669}, "sites": [["Sc", "1a", 0, 0, 0], ["Zr", "1d", "1/3", "2/3", 0.5], ["Pt", "2g", 0, 0, 0.34], ["Pt", "2h", "1/3", "2/3", 0.1633], ["Ga", "2i", "2/3", "1/3", 0.2407]], "relaxed_in": "r²SCAN", "starting_structure": "a calculated one from the Open Quantum Materials Database"}, "values": {"plasma_frequency_eV": 4.45, "rms_fermi_velocity_1e5_m_per_s": 5.2, "resistivity_times_mean_free_path_1e-16_ohm_m2": 14.3, "lowest_plasma_frequency_eV": 2.94, "highest_plasma_frequency_eV": 5.04, "resistivity_times_mean_free_path_along_best_axis_1e-16_ohm_m2": 11.2, "resistivity_times_mean_free_path_along_worst_axis_1e-16_ohm_m2": 33.3}, "ground_state": {"method": "r²SCAN", "program": "dft", "energy_above_hull_meV_per_atom": 6, "magnetic_order": "none"}, "notes_on_the_results": {"notes": ["The plasma frequency is 5.04 eV in the ab plane and 2.94 along c, with a root mean square of 4.45. On their own k-mesh, these sums have 0.48 states per eV and atom at the Fermi level.", "The resistivity times λ is 11.2 × 10⁻¹⁶ Ω m² in the ab plane and 33.3 along c, with a harmonic mean of 14.3."]}, "run_times": {"this_property": ["r²SCAN single point with band energies, 2 runs (8 atoms, 405 k-points): 15 s (bands at 64 k-points) and 49 s (bands at 135 k-points) on 4 vCPUs.", "r²SCAN single point with band energies (8 atoms, 405 k-points, bands at 320 k-points): 16 s on 16 vCPUs (AMD EPYC).", "BoltzTraP2, band interpolation and Boltzmann transport, 2 runs (8 atoms, 5 bands): 7 s (64 irreducible k-points) and 7 s (135 irreducible k-points) on 4 vCPUs (AMD EPYC).", "Together these used 9.5 vCPU-minutes."]}}